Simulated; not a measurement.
{"formula": "RbV(HPO3)2", "space_group": "Cmc2_1", "property": "dielectric response", "method": {"name": "r²SCAN+U (U = 1 eV on V) finite displacements for the vibrations and the Born charges, by forces and Berry phases, and HSE06 perturbation theory for the electronic permittivity, at 0 K, in its magnetic order", "program": "dft", "known_error": "In our tests of this method on magnetic insulators in which HSE06 gave a value, most of them with a U, the electronic permittivity was typically 5% from the measured one (12 crystals, whose mean errors reached 10%), and the static one typically 7% (15, many measured at room temperature, whose mean errors reached 21%), but no tested crystal was molecular or hydrogen-bonded."}, "notes": ["Perturbation theory here doesn't take r²SCAN with spin, so the electronic permittivity is HSE06's, on the same structure.", "Harmonic stretches of bonds to H lie several per cent above the real ones.", "Any group that turns in the real crystal, and would add to the static permittivity, is held here in one orientation.", "The indices and the reflectance, at normal incidence, hold well below the gap and above the vibrations, and the polarisability is by Clausius and Mossotti's relation. A single permittivity is a mean over directions, and the single index and the reflectance follow from the mean electronic permittivity. The principal indices are listed lowest first, and the birefringence is their spread.", "Tensors have x along a and y in the plane of a and b, and a Born tensor is that of the atom at its site's listed position, with a row for each direction of the field. An element's sites are numbered in the structure's order.", "The listed frequencies are harmonic, at Γ and transverse, with each degenerate set given once. Stability away from Γ wasn't calculated.", "The static permittivity is for a cell that keeps its shape, so it leaves out any part from a piezoelectric strain.", "The remaining notes are on the crystal's structure and ground state.", "In our tests on oxides, the gap in r²SCAN with a U missed measured ones by 0.5 eV on average, and was about as often too wide as too narrow.", "r²SCAN+U can choose the wrong magnetic order, or give one to a crystal that really has none.", "With a U, an order of the d orbitals can distort a crystal far more than it really does."], "caution": "Some of these results are doubtful; see the notes after them.", "values": {"static_permittivity": 6.32, "electronic_permittivity": 2.72, "ionic_permittivity": 3.6, "refractive_index": 1.65, "principal_refractive_indices": [1.567, 1.674, 1.703], "birefringence": 0.136, "reflectance_below_the_gap": 0.06, "electronic_polarisability_Å3_per_formula_unit": 13.8, "static_permittivity_tensor": [[7.57, 0, 0], [0, 6.77, 0], [0, 0, 4.61]], "electronic_permittivity_tensor": [[2.9, 0, 0], [0, 2.8, 0], [0, 0, 2.45]], "born_charges_e": [{"site": "Rb", "mean": 1.27, "tensor": [[1.18, 0, 0], [0, 1.18, -0.01], [0, 0, 1.46]]}, {"site": "V", "mean": 3.75, "tensor": [[4.58, 0, 0], [0, 4.06, -0.25], [0, -0.23, 2.62]]}, {"site": "H1", "mean": -0.28, "tensor": [[-0.29, 0, 0], [0, -0.28, 0], [0, 0, -0.27]]}, {"site": "H2", "mean": -0.2, "tensor": [[-0.22, 0, 0], [0, -0.21, 0.02], [0, -0.01, -0.18]]}, {"site": "P1", "mean": 3.39, "tensor": [[4.11, 0, 0], [0, 3.97, 0.01], [0, 0.09, 2.1]]}, {"site": "P2", "mean": 3.1, "tensor": [[4.08, 0, 0], [0, 3.84, -0.1], [0, 0.11, 1.38]]}, {"site": "O1", "mean": -1.81, "tensor": [[-1.13, 0, 0], [0, -3.07, 0.85], [0, 0.54, -1.23]]}, {"site": "O2", "mean": -1.72, "tensor": [[-1.21, 0, 0], [0, -2.85, 0.01], [0, -0.01, -1.1]]}, {"site": "O3", "mean": -1.83, "tensor": [[-2.72, 0.83, 0.07], [0.76, -1.65, -0.03], [0.14, -0.11, -1.11]]}, {"site": "O4", "mean": -1.92, "tensor": [[-2.82, -0.92, -0.85], [-0.87, -1.67, -0.48], [-0.58, -0.37, -1.27]]}], "infrared_active_frequencies_cm-1": [44, 70, 75, 85, 88, 90, 99, 103, 112, 115, 117, 183, 229, 229, 231, 244, 248, 259, 260, 276, 329, 330, 336, 355, 364, 447, 454, 454, 498, 498, 500, 535, 555, 665, 693, 960, 991, 992, 1017, 1018, 1020, 1028, 1041, 1041, 1051, 1056, 1071, 1079, 1088, 1107, 1108, 2472, 2475, 2555, 2556], "permittivity_that_each_adds": [0.0, 0.0, 0.0, 0.03, 0.3, 0.26, 0.0, 0.46, 0.03, 0.03, 0.0, 0.02, 0.0, 0.0, 0.04, 0.01, 0.0, 0.01, 0.0, 0.04, 0.01, 0.74, 0.85, 0.07, 0.0, 0.0, 0.0, 0.0, 0.0, 0.0, 0.01, 0.08, 0.0, 0.06, 0.0, 0.01, 0.01, 0.0, 0.0, 0.0, 0.11, 0.14, 0.0, 0.0, 0.0, 0.15, 0.02, 0.03, 0.0, 0.07, 0.0, 0.0, 0.0, 0.0, 0.0], "other_optical_frequencies_cm-1": [44, 70, 86, 121, 183, 230, 277, 335, 447, 500, 960, 1020, 1027, 1081], "highest_polar_longitudinal_frequency_cm-1": 2556}, "structure": {"cell": {"a": 5.333, "b": 9.34, "c": 12.702}, "sites": [["Rb", "4a", 0, 0.1642, 0], ["V", "4a", 0, 0.1682, 0.2944], ["H", "4a", 0, 0.1671, 0.5598], ["H", "4a", 0, 0.498, 0.7391], ["P", "4a", 0, 0.1661, 0.6702], ["P", "4a", 0, 0.4977, 0.8486], ["O", "4a", 0, 0.0095, 0.7011], ["O", "4a", 0, 0.3476, 0.3879], ["O", "8b", 0.2354, 0.4177, 0.8868], ["O", "8b", 0.2377, 0.2461, 0.7015]], "relaxed_in": "r²SCAN+U (U = 1 eV on V)", "starting_structure": "a calculated one from the Materials Cloud three-dimensional crystals database, as copied in the data set Massive Atomic Diversity"}, "ground_state": {"method": "r²SCAN+U", "program": "dft", "energy_above_hull_meV_per_atom": 0, "magnetic_order": "ferromagnetic", "kind_of_order_is_decided_in_this_method": false}, "notes_on_the_results": {"notes": ["Of the 3.60 that the ions add to the mean permittivity, 0.85 comes from the vibration at 336 cm⁻¹ (kinetic energy 53% O and 44% V), 0.74 from that at 330 cm⁻¹ (53% V and 46% O) and 0.46 from that at 103 cm⁻¹ (71% Rb and 15% O). The lowest vibration that adds 0.1 or more is at 88 cm⁻¹ (68% Rb and 18% O), and adds 0.30. The polar vibrations' mean frequency, weighted by what each adds and taken over inverse squares, is 162 cm⁻¹.", "The lowest optical vibration's kinetic energy is 35% O, 22% P, 22% Rb and 20% V, and the highest one's 97% H.", "Where the gap without exact exchange is narrow or closed, as it is here, HSE06's electronic permittivity can be far off.", "For comparison, the crystal was relaxed again and calculated wholly in PBEsol, with a U of 2.4 eV on V. Its volume there is 0.7% smaller. Its gap on the k-mesh is then 1.24 eV. That gives a mean electronic permittivity of 3.09 and a static one of 7.06, with the lowest vibration at 41 cm⁻¹. That relaxation, and any run in PBEsol with phonons or Berry phases, count in this record's times, but not in its values.", "The remaining notes are on the crystal's structure and ground state.", "The crystal's relaxation began in space group P6_3mc with 24 atoms in the primitive cell, and didn't keep that symmetry.", "The magnetic order is undecided, since the lowest states are too close to rank with confidence.", "The gap depends on the order: in r²SCAN+U and on the same k-points, another state, with opposed spins and no net moment, has a gap that is 0.32 eV wider."]}, "run_times": {"this_property": ["r²SCAN+U finite-difference Γ-point phonons with their ground state (24 atoms, 72 k-points, spin-polarised): 23 min on 16 vCPUs (AMD EPYC).", "r²SCAN+U single point with Berry-phase polarisation, 45 runs (24 atoms, 147 k-points, spin-polarised): 18 s to 2.3 min each on 16 vCPUs, summing to 33 min.", "HSE06 single point (24 atoms, 32 k-points, spin-polarised): 4.2 min on 16 vCPUs (AMD EPYC).", "HSE06 DFPT permittivity and Born charges with their ground state (24 atoms, 32 k-points, further k-points of its own for the field's response, spin-polarised): 11 min on 32 vCPUs (Intel Xeon).", "PBEsol+U single point, 4 runs (24 atoms, spin-polarised): from 11 s (16 k-points, light settings) to 23 s (30 k-points) on 4 vCPUs (AMD EPYC), summing to 66 s.", "PBEsol+U search for the lowest filling of the orbitals, 2 runs (24 atoms, 12 k-points, spin-polarised, light settings): 12 s to 1.7 min each on 4 vCPUs (AMD EPYC).", "PBEsol+U relaxation, 2 runs (24 atoms, spin-polarised): 21 s (147 k-points, 2 steps) and 26 s (30 k-points, 10 steps) on 16 vCPUs (AMD EPYC).", "PBEsol+U single point with band energies, 2 runs (24 atoms, 147 k-points, spin-polarised): 21 s (bands at 8 k-points) and 31 s (bands at 59 k-points) on 16 vCPUs (AMD EPYC).", "PBEsol+U DFPT Γ-point phonons, permittivity and Born charges with their ground state (24 atoms, 80 k-points, 320-point k-mesh for the field's response in a reduced basis, spin-polarised): 70 min on 16 vCPUs (Intel Xeon).", "Together these used 41 vCPU-hours."]}}